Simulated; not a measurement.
{"formula": "BaMoF6", "space_group": "P-1", "property": "relaxed structure and formation energy", "method": {"name": "r²SCAN+U (U = 2.7 eV on Mo)", "program": "dft", "known_error": "On oxides and halides with a U in our tests, it missed measured formation enthalpies by 0.03 eV per atom and volumes by 1% on average. Its competing phases and elements may have used any of our builds. Put on one zero, their energies agreed within 0.13 meV per atom in nine of ten, but about one magnetic run in fifty ended in another state."}, "notes": ["A learned potential took the relaxation's first steps, and DFT finished it. No distortion of lower symmetry was looked for, except any that an order of spins or orbitals brings, so the crystal may be unstable against one.", "The hull is built from a list of measured and predicted phases of these elements, in the same method. Most of those were relaxed by a learned potential and then loosely by DFT, which in a few left the potential's cell as it was.", "The energies of the metals with a U, and of O₂, F₂ and Cl₂, each have a shift that is fitted to measured formation enthalpies.", "In our tests on fluorides of Cr and Co, the method favoured the metal's higher valence by about 0.2 eV per metal atom, which bears on the energy above the hull.", "A label such as F1 counts that element's sites, in the structure's order.", "The formation energy is relative to bcc Ba, Mo's fitted energy and F₂'s fitted energy.", "The gap in r²SCAN+U may be too narrow, but a U on Mo or W can also open a gap in a crystal that is really a metal.", "r²SCAN+U can choose the wrong magnetic order, or give one to a crystal that really has none.", "With a U, an order of the d orbitals can distort a crystal far more than it really does."], "caution": "Some of these results are doubtful; see the notes after them.", "values": {"formation_energy_eV_per_atom": -3.37, "energy_above_hull_meV_per_atom": 0, "band_gap_eV": 2.0, "gap_is_direct": false, "least_direct_gap_eV": 2.05, "density_g_per_cm3": 4.96, "volume_Å3_per_atom": 14.53, "magnetic_order": "ferromagnetic", "kind_of_order_is_decided_in_this_method": false, "net_moment_μB_per_formula_unit": 2.0, "dimensions_of_bonding": 3, "is_polar": false, "nearest_neighbours_Å": {"Mo–F": 1.94, "Ba–F": 2.76}, "neighbours": {"Ba": "12 F at 2.76 to 2.95 Å [BaF₁₂ cuboctahedron]", "Mo": "6 F (4 at 1.94 and 2 at 2.02 Å) [MoF₆ octahedron, angles 84 to 96°]", "F1": "1 Mo at 1.94 Å and 2 Ba at 2.82 and 2.95 Å", "F2": "1 Mo at 1.94 Å and 2 Ba at 2.82 and 2.95 Å", "F3": "1 Mo at 2.02 Å and 2 Ba at 2.76 and 2.81 Å"}, "shortest_distances_of_other_pairs_Å": {"Ba–Mo": 3.69}, "lowest_mixture_of_other_formulas": [{"formula": "BaMoF7", "space_group": "P2_1/m", "share_of_atoms": 0.562, "formation_energy_eV_per_atom": -3.233, "structure_is_by_analogy": true}, {"formula": "BaMoF5", "space_group": "P2_12_12_1", "share_of_atoms": 0.438, "formation_energy_eV_per_atom": -3.42, "structure_is_by_analogy": true}], "energy_above_that_mixture_meV_per_atom": -55}, "structure": {"cell": {"a": 4.779, "b": 4.976, "c": 5.019, "alpha": 96.97, "beta": 97.14, "gamma": 97.62}, "sites": [["Ba", "1a", 0, 0, 0], ["Mo", "1h", 0.5, 0.5, 0.5], ["F", "2i", 0.1662, 0.5687, 0.2698], ["F", "2i", 0.2682, 0.1707, 0.5674], ["F", "2i", 0.4355, 0.7395, 0.8339]], "relaxed_in": "r²SCAN+U (U = 2.7 eV on Mo)", "before_relaxation": {"source": "a calculated one, made by putting other elements into a structure from the Materials Project or the Crystallography Open Database and relaxing it with the learned potential PET-OMat", "space_group": "R-3m", "cell": {"a": 7.661, "c": 7.489}, "sites": [["Ba", "3a", 0, 0, 0], ["Mo", "3b", 0, 0, 0.5], ["F", "18h", 0.1175, 0.8825, 0.6659]]}}, "notes_on_the_results": {"notes": ["Another state ties with parallel spins, which are shown by convention.", "The lowest orders that were compared lie within 1 meV per magnetic atom of each other, so in this method the crystal would order only below about 10 K, if at all, unless other pairs of spins couple more strongly.", "The crystal's relaxation began in space group R-3m with 8 atoms in the primitive cell, and didn't keep that symmetry.", "Through its 12 F, Ba shares faces with 2 Mo, edges with 6 Ba, and corners with 6 Mo. Through its 6 F, Mo shares faces with 2 Ba, and corners with 6 Ba.", "Another structure of this formula, one built by analogy with a form of BaCrF₆, in space group R-3m, lies 11 meV per atom above the crystal.", "The magnetic order is undecided, since the lowest states are too close to rank with confidence.", "The gap depends on the order: in r²SCAN+U and on the same k-points, another state, with opposed spins and no net moment, has a gap that is 0.09 eV wider.", "Occupations of the d shells' natural orbitals, out of 1 for each spin, with U = 2.7 eV on Mo: Mo, majority 0.98, 0.97, 0.31, 0.28, 0.22 and minority 0.28, 0.26, 0.18, 0.14 × 2.", "The electrons with a U may settle in several states, and this is the lowest that a search found in this cell. The orbitals with a U have less symmetry than the starting structure, and the atoms were free to follow.", "The band gap is indirect, from the zone-boundary point k = (0, 0.5, 0) to the zone-boundary point k = (0.5, −0.5, 0). Both edges of the gap belong to the majority spin. The least direct gap within one spin lies at the zone-boundary point k = (0.5, −0.5, 0). Here k is in the reciprocal axes of the conventional cell."]}, "run_times": {"relaxation_and_ground_state": ["The learned potential PET-MAD, first guess at the structure, which DFT may not use (8 atoms): 17 s on 4 vCPUs (AMD EPYC).", "r²SCAN+U single point (8 atoms, 100 k-points, spin-polarised): 9 s on 4 vCPUs (AMD EPYC).", "r²SCAN+U search for the lowest filling of the orbitals, 3 runs (8 atoms, 3×3×3 k-mesh, spin-polarised, light settings): 8 to 97 s each on 4 vCPUs (AMD EPYC), summing to 2.4 min.", "r²SCAN+U single point, 22 runs: from 6 s (8 atoms, 54 k-points, light settings) to 15 s (16 atoms, 32 k-points, spin-polarised, light settings) on 4 vCPUs (AMD EPYC), summing to 3.9 min.", "r²SCAN+U single point (16 atoms, 180 k-points, spin-polarised): 18 s on 16 vCPUs (AMD EPYC).", "r²SCAN+U relaxation (8 atoms, 100 k-points, spin-polarised, 11 steps): 37 s on 4 vCPUs (AMD EPYC).", "r²SCAN+U relaxation, 4 runs (8 atoms, spin-polarised): from 12 s (75 k-points, 6 steps) to 21 s (81 k-points, 12 steps) on 16 vCPUs (AMD EPYC), summing to 69 s.", "r²SCAN+U single point with band energies, 2 runs (8 atoms, 360 k-points, spin-polarised): 14 s (bands at 14 k-points) and 22 s (bands at 247 k-points) on 16 vCPUs (AMD EPYC).", "Together these used 62 vCPU-minutes."]}}